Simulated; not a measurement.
{"guest": "F", "face": "IrSi(011)", "about": "F in place of Ir, from the face inwards. That bears on whether it gathers at the face of a growing film of IrSi, or is buried in it. The face was cut from the crystal with a = 5.56, b = 3.29, c = 6.27 Å, with Si outermost.", "method": "Plane-wave PAW DFT in VASP 6.6.1, with its usual datasets at 450 eV. rev-vdW-DF2 made the structures, from the proposals of the learned potential PET-MAD. RPBE, BEEF-vdW and r²SCAN+rVV10 are single points on those, with all lengths scaled to each one's own lattice. The face is an ideal one, in a small cell with no other defect, and energies are electronic unless they say otherwise. The slab is Ir32Si32, 10.3 Å thick with its lowest 20 atoms held, in a cell of 0.79 nm² by 24.1 Å. Its k-mesh is 3×3 for structures and 4×4 shifted for energies, which are extrapolated from a Gaussian smearing of 0.2 eV, and have a dipole correction. The slab's runs have no spin, and each state was tested for a magnet from one start in rev-vdW-DF2. Against rev-vdW-DF2's, lengths are +0.6% in RPBE, +0.3% in BEEF-vdW, -0.5% in r²SCAN+rVV10. The guest is counted from HF less ½ H2, in the gas, and the atom that it replaces from solid Ir, which needn't be in equilibrium with this compound.", "search": "One Ir atom was replaced in each of 3 of its planes. At each site, PET-MAD relaxed 32 starts up to 1.5 Å off the site, and DFT the lowest one or two that stayed within 2.4 Å of it and left the other atoms on theirs. Any structure in which whole planes of the film had slid was set aside, even if lower, since these values are for the unfaulted film. The guest may be lower between the atoms, on top of the face, or where a neighbour has filled the site, none of which is sought here, and nor is any barrier.", "known_errors": ["Our check against measurements, mostly quoted ones, had only lone atoms in pure metals, with no halogen and only two on a lattice site. It added the interstitials' zero-point energies. For the deepest H's energy against the enthalpy of solution in the bulk, in 14 cases (H), rev-vdW-DF2 was off by a mean 0.11 eV (24% of their mean size), and by 21% in the changes between them, which met our mark. The first figure is 42% in RPBE, 52% in BEEF-vdW and 23% in r²SCAN+rVV10. For the face's state against the deepest, beside the enthalpy of segregation, in 15 cases (C, S, Si and H), rev-vdW-DF2 was off by a mean 0.29 eV (23% of their mean size), and by 56% in the changes between them, which missed our mark. The first figure is 25% in RPBE, 25% in BEEF-vdW and 30% in r²SCAN+rVV10. Those on a lattice site were off by 0.70 eV (50%) and 0.75 eV (79%), against measurements that we had marked beforehand as weak.", "In random samples, the differences between a case's states and tops moved by a mean 0.01 eV (1% of their mean size) and at most 0.10 eV, in 174 cases, with two more k-points each way in rev-vdW-DF2. Lone atoms' formation energies then moved by a mean 0.01 eV (1% of their mean size) and at most 0.14 eV, in 171 cases. The Bader charges' grid wasn't tested.", "Our DFT code, a second code with its own datasets, differed on the energies between states and tops by a mean 0.02 eV (1% of their mean size) and at most 0.14 eV, in 122 cases, and in r²SCAN+rVV10 by a mean 0.02 eV (1% of their mean size) and at most 0.15 eV, in 122 cases. It didn't repeat the formation energies.", "On lattice sites, a larger slab moved those differences in rev-vdW-DF2 by a mean 0.11 eV (13% of their mean size) and at most 0.53 eV, in 18 cases, and the formation energies by a mean 0.09 eV (5% of their mean size) and at most 0.59 eV, in 20 cases.", "Between the atoms, a larger slab moved those differences in rev-vdW-DF2 by a mean 0.08 eV (4% of their mean size) and at most 0.37 eV, in 9 cases, and the formation energies by a mean 0.05 eV (4% of their mean size) and at most 0.20 eV, in 9 cases.", "With three times the starts, on the same potential, 1 of 119 states and 1 of 15 tops were new or over 0.05 eV lower."], "sites": [{"site_under_the_outermost_atoms_Å": 0.6, "outcome": "No minimum was found with the guest on that site. DFT's starts ended 3 with the guest over 2.4 Å from the site."}, {"site_under_the_outermost_atoms_Å": 0.8, "outcome": "No minimum was found with the guest on that site. DFT's starts ended 3 with the guest over 2.4 Å from the site."}, {"site_under_the_outermost_atoms_Å": 3.5, "the_guest_lies": "beside or over the vacancy, rather than in it", "formation_energy_eV": {"rev-vdW-DF2": 2.31, "RPBE": 2.75, "BEEF-vdW": 2.64, "r²SCAN+rVV10": 2.47, "range": "0.44 eV, 17% of their mean size", "signs": "agree"}, "in_rev-vdW-DF2": {"move_off_the_site_Å": 1.35, "height_over_the_clean_face's_outermost_atoms_Å": -3.82, "nearest_neighbours_Å": {"Si": [1.77], "Ir": [2.18]}, "bader_charge_e": -0.85, "largest_move_of_a_film_atom_Å": 0.66, "it_and_its_neighbours_Å": "F 0.00 0.00 -3.82; Si 0.93 -1.27 -4.63; Ir -1.71 -1.34 -3.58"}}], "run_times": ["rev-vdW-DF2 single points on a crystal at several volumes in VASP, 2 runs (1 to 8 atoms): 359 to 931 s each on 16 vCPUs (AMD EPYC).", "RPBE single points on a crystal at several volumes in VASP, 2 runs (1 to 8 atoms): 35 to 225 s each on 16 vCPUs (AMD EPYC).", "BEEF-vdW single points on a crystal at several volumes in VASP, 2 runs (1 to 8 atoms): 226 to 875 s each on 16 vCPUs (AMD EPYC, Intel Xeon).", "r²SCAN+rVV10 single points on a crystal at several volumes in VASP, 2 runs (1 to 8 atoms): 80 to 589 s each on 16 vCPUs (AMD EPYC).", "a search with the learned potential PET-MAD, 4 runs (64 atoms): 67 to 86 s each on 16 vCPUs (AMD EPYC).", "rev-vdW-DF2 relaxation of a slab in VASP, with the learned potential PET-MAD choosing the steps, 10 runs (64 atoms): 653 to 2,609 s each on 16 vCPUs (AMD EPYC, Intel Xeon).", "rev-vdW-DF2 single point on a slab in VASP, with Bader's charges by critic2, 3 runs (64 atoms): 534 to 709 s each on 16 vCPUs (AMD EPYC).", "RPBE, BEEF-vdW and r²SCAN+rVV10 single points on a slab in VASP, 2 runs (64 atoms): 1,729 to 2,926 s each on 16 vCPUs (AMD EPYC).", "rev-vdW-DF2 test for spin in VASP, 2 runs (64 atoms): 1,060 to 1,241 s each on 16 vCPUs (AMD EPYC).", "rev-vdW-DF2 relaxation of a molecule, and its single points in four functionals, in VASP, 2 runs (2 atoms): 132 to 278 s each on 16 vCPUs (AMD EPYC, Intel Xeon)."]}